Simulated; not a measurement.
{"material": "amorphous Y₀.₆Ti₀.₄O₁.₇ on monolayer MoS₂", "family": "amorphous insulators on monolayer channels", "design": {"channel": "MoS2", "host": "Y", "guest": "Ti", "share": 0.4, "nitrogen": 0}, "what": "one periodic stack of amorphous Y₀.₆Ti₀.₄O₁.₇ and monolayer MoS₂, with two interfaces", "formula": "Mo12Ti16Y24H8O72S24", "method": "A stack is periodic, with one perfect trigonal prismatic sheet of 12 formula units between the two faces of a film of the insulator. The film was melted and quenched alone by the learned potential PET-MAD, with every mass set to 25 u, and four hydrogens on each face, which extra anions balance (two H₂O in an oxide). Restraints kept it within 21 Å, the anions apart, and each hydrogen on an anion near its face. That potential, with D3's dispersion, laid the sheet on the film and set the stack's height. Then r²SCAN+rVV10 relaxed its atoms for up to about eight steps at Γ, and r²SCAN at one other k-point lined up the sheet and the film's middle by the potentials at their atoms. The insulator's edges are medians over 6 cells of the glass alone, which PET-MAD quenched and r²SCAN relaxed. They are from PBE0 with 1/ε∞ of exact exchange, in one snapshot of PET-MAD's zero-point and 300 K vibrations. The sheet is cut from the 2H crystal, as r²SCAN+rVV10 relaxes that. Its edges are the free sheet's in HSE06, each moved as spin–orbit coupling moves r²SCAN's. The code is our DFT code, but for the crystal, the spin–orbit shifts and the glass's ε∞, which are VASP's.", "check_against_measurements": {"summary": "This method failed its check, against 20 barriers for holes by photoemission on MoS₂ and WS₂ of one or more layers. A change of insulator was 1.31 eV off (root mean square), where 0.5 was allowed and predicting no change gives 1.28. The values were 1.0 eV off, and the worst, one each of TiO₂ and ZnO, 2.5 eV. Three changes of channel on silica were 0.95 eV off, against 0.57. Six conduction edges by internal photoemission were from 0.4 eV too low to 1.4 eV too high. These figures are from before hydrogen was tethered to the anions in the melt. The channel's gap, which the barrier for electrons subtracts, is unchecked, as are the density, the permittivity and the bonds.", "properties": {}}, "caveats": ["The barriers rest on the dipoles of the film's faces, which the potential and the assumed amount of hydrogen set, and the standard errors leave that out. The potential feels no long-range field, and nothing keeps a film unpolarised. So a stack's barriers are for the film's middle, between faces whose own can differ by 2 eV. An insulator that is grown on a sheet may meet it quite differently, and its screening of the sheet's gap isn't included.", "A stack has a gap if r²SCAN gives it over 0.3 eV at its one k-point. The others are averaged in, and the mean is unsound if they are the majority.", "By our own rule, a cell is partly crystallised if its cations' strongest Bragg peak is over half a perfect crystal's. Glassy ones have 0.15 to 0.4 of it, and some lie between.", "The hybrid's gaps of these glasses can miss those of real films by about 2 eV either way. Silica's is 9.9 eV against a measured 8.9 (Afanas'ev and Stesmans, 2000).", "The quick quench leaves defects in some films, such as molecules of water, or silicon with under four anions."], "this_stack": {"electron_barrier_ev": 2.031, "hole_barrier_ev": 1.349, "r2scan_gap_at_one_k_point_ev": 2.143}, "mean_of_all_stacks": {"electron_barrier_ev": 2.565, "hole_barrier_ev": 0.818, "percent_with_a_gap": 100.0}, "partly_crystallised": false, "strongest_bragg_peak_of_the_cations": 0.244, "closest_pair_across_without_hydrogen": {"atoms": "S–O", "angstrom": 3.23}, "hydrogens_on_no_anion": 0, "oxygens_with_two_or_more_hydrogens": 1, "quench_ps": 14.7, "structure_from_learned_potential": {"lattice_angstrom": [[11.0, 0.0, 0.0], [-5.5, 9.526, 0.0], [0.0, 0.0, 26.532]], "sites_fractional": [["Mo", 0.1656, 0.6705, 0.0589], ["S", 0.831, 0.337, 0.0001], ["S", 0.8306, 0.3366, 0.1174], ["Mo", 0.331, 0.004, 0.0586], ["S", 0.9969, 0.6712, 0.0015], ["S", 0.9966, 0.6706, 0.1165], ["Mo", 0.1643, 0.171, 0.0586], ["S", 0.8305, 0.8377, 0.0002], ["S", 0.83, 0.8379, 0.1173], ["Mo", 0.3308, 0.5039, 0.0587], ["S", 0.9977, 0.171, 0.0002], ["S", 0.9975, 0.171, 0.1172], ["Mo", 0.4982, 0.8375, 0.0584], ["S", 0.1645, 0.5037, 0.0002], ["S", 0.1645, 0.5039, 0.1175], ["Mo", 0.4972, 0.3375, 0.0587], ["S", 0.1641, 0.0044, 0.0001], ["S", 0.1647, 0.005, 0.1174], ["Mo", 0.6638, 0.6706, 0.0587], ["S", 0.3309, 0.3376, 0.0001], ["S", 0.3307, 0.3377, 0.1173], ["Mo", 0.8308, 0.0043, 0.0587], ["S", 0.4975, 0.6704, 1.0], ["S", 0.4975, 0.6711, 0.1172], ["Mo", 0.6647, 0.1707, 0.0586], ["S", 0.3311, 0.8372, 1.0], ["S", 0.3327, 0.8383, 0.1171], ["Mo", 0.8287, 0.5017, 0.0588], ["S", 0.498, 0.1712, 0.0002], ["S", 0.4979, 0.1711, 0.1172], ["Mo", 0.9972, 0.8392, 0.0589], ["S", 0.6637, 0.5037, 0.0002], ["S", 0.6632, 0.504, 0.1174], ["Mo", 0.9976, 0.3374, 0.0588], ["S", 0.6647, 0.0044, 0.9999], ["S", 0.6642, 0.0043, 0.1171], ["Ti", 0.3354, 0.1776, 0.601], ["Ti", 0.9282, 0.1589, 0.3553], ["O", 0.9807, 0.6226, 0.3127], ["Y", 0.2708, 0.4562, 0.5767], ["O", 0.8361, 0.0556, 0.4096], ["O", 0.1627, 0.7604, 0.2217], ["O", 0.2337, 0.5439, 0.6578], ["O", 0.9414, 0.5401, 0.7894], ["O", 0.1972, 0.5374, 0.7883], ["O", 0.0615, 0.9342, 0.3925], ["O", 0.2252, 0.1503, 0.8547], ["Ti", 0.7531, 0.6443, 0.6603], ["O", 0.4257, 0.1515, 0.6565], ["Y", 0.1792, 0.043, 0.7881], ["Ti", 0.1086, 0.623, 0.2685], ["O", 0.4371, 0.9767, 0.4818], ["O", 0.601, 0.2404, 0.3059], ["O", 0.9493, 0.0881, 0.6707], ["O", 0.5339, 0.3175, 0.5642], ["Y", 0.0326, 0.517, 0.63], ["Ti", 0.3302, 0.4729, 0.7842], ["Y", 0.1205, 0.3067, 0.6845], ["O", 0.081, 0.5051, 0.5491], ["O", 0.925, 0.3642, 0.4594], ["O", 0.1441, 0.7603, 0.6042], ["O", 0.4626, 0.5799, 0.7388], ["Ti", 0.5824, 0.0506, 0.3379], ["O", 0.7655, 0.7052, 0.7265], ["O", 0.9552, 0.6197, 0.454], ["O", 0.7709, 0.7343, 0.408], ["O", 0.7726, 0.4492, 0.3837], ["O", 0.2388, 0.2311, 0.5548], ["Y", 0.6514, 0.6234, 0.7979], ["O", 0.3197, 0.628, 0.4054], ["Y", 0.661, 0.8081, 0.5627], ["Ti", 0.0845, 0.8384, 0.6546], ["O", 0.8126, 0.6703, 0.8513], ["Y", 0.0023, 0.0596, 0.5847], ["Y", 0.2038, 0.2315, 0.4759], ["O", 0.4435, 0.5058, 0.8345], ["O", 0.2532, 0.2993, 0.7514], ["O", 0.847, 0.606, 0.6049], ["O", 0.9135, 0.8405, 0.6521], ["O", 0.3241, 0.1778, 0.3324], ["Y", 0.3598, 0.8658, 0.5695], ["Y", 0.1593, 0.7138, 0.7502], ["O", 0.7974, 0.3154, 0.6071], ["O", 0.617, 0.4115, 0.7742], ["O", 0.7732, 0.1364, 0.3171], ["O", 0.6694, 0.4459, 0.6689], ["O", 0.4989, 0.9487, 0.6415], ["Y", 0.7509, 0.1101, 0.6572], ["Y", 0.5155, 0.3032, 0.384], ["Y", 0.1473, 0.5617, 0.47], ["O", 0.7771, 0.0297, 0.5815], ["Ti", 0.5067, 0.1845, 0.5038], ["O", 0.322, 0.3283, 0.6432], ["Ti", 0.7151, 0.4152, 0.5878], ["O", 0.0107, 0.3528, 0.353], ["O", 0.1375, 0.2257, 0.3929], ["O", 0.2044, 0.7702, 0.5033], ["O", 0.9965, 0.6414, 0.6895], ["Y", 0.2505, 0.4455, 0.3535], ["O", 0.053, 0.2907, 0.6017], ["O", 0.6209, 0.6706, 0.6327], ["Ti", 0.8038, 0.4309, 0.4554], ["O", 0.8646, 0.8317, 0.5393], ["Ti", 0.8605, 0.9207, 0.7102], ["O", 0.6436, 0.8303, 0.4799], ["O", 0.3943, 0.1266, 0.7533], ["O", 0.9617, 0.9831, 0.7649], ["O", 0.9971, 0.4506, 0.2498], ["Ti", 0.3382, 0.7806, 0.3614], ["O", 0.6387, 0.1656, 0.7159], ["O", 0.1622, 0.0147, 0.618], ["Y", 0.9375, 0.7001, 0.3816], ["O", 0.8065, 0.4732, 0.5266], ["O", 0.9838, 0.1288, 0.5036], ["O", 0.0326, 0.5913, 0.8904], ["Y", 0.5556, 0.6793, 0.415], ["O", 0.5895, 0.136, 0.3949], ["Y", 0.9005, 0.269, 0.5379], ["O", 0.0091, 0.0839, 0.3135], ["Y", 0.4472, 0.3195, 0.707], ["O", 0.6744, 0.1825, 0.5077], ["O", 0.113, 0.818, 0.8115], ["O", 0.4065, 0.9347, 0.3159], ["O", 0.258, 0.4455, 0.4914], ["Ti", 0.9662, 0.6595, 0.8411], ["Ti", 0.2485, 0.9282, 0.4599], ["Ti", 0.1462, 0.0895, 0.3539], ["O", 0.2558, 0.6381, 0.3119], ["O", 0.4283, 0.7069, 0.5764], ["Y", 0.8948, 0.9206, 0.4596], ["O", 0.2193, 0.8121, 0.401], ["O", 0.0997, 0.9316, 0.4893], ["O", 0.6, 0.3495, 0.4619], ["Y", 0.8471, 0.3791, 0.3142], ["O", 0.9401, 0.344, 0.6939], ["O", 0.4523, 0.4684, 0.3815], ["O", 0.1885, 0.91, 0.7086], ["Y", 0.8034, 0.4072, 0.7283], ["Y", 0.6398, 0.0175, 0.4517], ["Ti", 0.4504, 0.0347, 0.7071], ["O", 0.3491, 0.1407, 0.451], ["O", 0.5396, 0.8721, 0.3783], ["O", 0.2967, 0.3611, 0.2787], ["Y", 0.9847, 0.7143, 0.5346], ["O", 0.3689, 0.0689, 0.5532], ["Y", 0.4664, 0.7411, 0.6762], ["O", 0.3865, 0.8446, 0.7301], ["O", 0.6904, 0.9101, 0.7028], ["H", 0.5278, 0.2164, 0.2814], ["H", 0.1133, 0.7535, 0.1908], ["H", 0.314, 0.2854, 0.293], ["H", 0.2288, 0.3186, 0.252], ["H", 0.2619, 0.2112, 0.8831], ["H", 0.0377, 0.6103, 0.9259], ["H", 0.5678, 0.337, 0.7984], ["H", 0.1235, 0.499, 0.8134]]}, "structure_after_r2scan": {"lattice_angstrom": [[11.0, 0.0, 0.0], [-5.5, 9.526, 0.0], [0.0, 0.0, 26.532]], "sites_fractional": [["Mo", 0.1701, 0.7466, 0.0605], ["S", 0.8361, 0.413, 0.0021], ["S", 0.8364, 0.4135, 0.1195], ["Mo", 0.3362, 0.0798, 0.0604], ["S", 0.0032, 0.7474, 0.0018], ["S", 0.0026, 0.747, 0.1188], ["Mo", 0.1697, 0.2468, 0.0606], ["S", 0.8363, 0.9138, 0.0016], ["S", 0.8364, 0.9137, 0.1194], ["Mo", 0.3365, 0.58, 0.0607], ["S", 0.0032, 0.247, 0.0017], ["S", 0.0032, 0.2469, 0.1196], ["Mo", 0.503, 0.9134, 0.0605], ["S", 0.1706, 0.5801, 0.0018], ["S", 0.17, 0.5798, 0.1195], ["Mo", 0.5031, 0.4134, 0.0606], ["S", 0.1697, 0.0804, 0.0016], ["S", 0.1698, 0.0802, 0.1194], ["Mo", 0.6699, 0.7469, 0.0606], ["S", 0.3365, 0.4134, 0.0017], ["S", 0.3364, 0.4132, 0.1195], ["Mo", 0.8364, 0.0803, 0.0606], ["S", 0.503, 0.7466, 0.0017], ["S", 0.5032, 0.747, 0.1195], ["Mo", 0.6693, 0.2464, 0.0607], ["S", 0.3362, 0.9131, 0.0015], ["S", 0.3366, 0.9136, 0.1193], ["Mo", 0.836, 0.58, 0.0605], ["S", 0.5029, 0.2467, 0.0017], ["S", 0.5027, 0.2464, 0.1195], ["Mo", 0.0031, 0.9142, 0.0605], ["S", 0.6696, 0.5801, 0.0016], ["S", 0.6696, 0.5801, 0.1194], ["Mo", 0.0036, 0.4136, 0.0607], ["S", 0.6696, 0.08, 0.0018], ["S", 0.6695, 0.08, 0.1195], ["Ti", 0.3326, 0.1537, 0.6009], ["Ti", 0.9252, 0.1336, 0.3537], ["O", 0.979, 0.5971, 0.3123], ["Y", 0.271, 0.4338, 0.5766], ["O", 0.8359, 0.0322, 0.4087], ["O", 0.1587, 0.7397, 0.2224], ["O", 0.2336, 0.5197, 0.6569], ["O", 0.9454, 0.5204, 0.7912], ["O", 0.1923, 0.5093, 0.7838], ["O", 0.0588, 0.9106, 0.3923], ["O", 0.2263, 0.1257, 0.8543], ["Ti", 0.7524, 0.621, 0.659], ["O", 0.4246, 0.1273, 0.6558], ["Y", 0.1804, 0.0215, 0.7873], ["Ti", 0.1076, 0.5997, 0.2683], ["O", 0.4386, 0.9567, 0.4809], ["O", 0.5991, 0.2182, 0.3056], ["O", 0.9488, 0.065, 0.6694], ["O", 0.5348, 0.2957, 0.5635], ["Y", 0.0325, 0.4938, 0.6297], ["Ti", 0.3279, 0.4476, 0.7821], ["Y", 0.1192, 0.283, 0.6841], ["O", 0.0804, 0.4849, 0.5487], ["O", 0.9277, 0.3455, 0.4588], ["O", 0.1458, 0.7381, 0.6049], ["O", 0.4609, 0.5547, 0.7369], ["Ti", 0.5795, 0.0278, 0.3369], ["O", 0.765, 0.681, 0.7252], ["O", 0.9545, 0.5998, 0.4537], ["O", 0.7688, 0.7112, 0.4071], ["O", 0.7731, 0.4257, 0.3831], ["O", 0.2362, 0.2075, 0.5546], ["Y", 0.6477, 0.603, 0.7957], ["O", 0.3178, 0.6054, 0.4053], ["Y", 0.6598, 0.7852, 0.5617], ["Ti", 0.0827, 0.8145, 0.6547], ["O", 0.8136, 0.6573, 0.8473], ["Y", 0.0006, 0.0361, 0.5838], ["Y", 0.2032, 0.2088, 0.4757], ["O", 0.4416, 0.4818, 0.8325], ["O", 0.2532, 0.2733, 0.7505], ["O", 0.8499, 0.583, 0.6047], ["O", 0.912, 0.817, 0.651], ["O", 0.3229, 0.1551, 0.3322], ["Y", 0.3604, 0.8448, 0.5699], ["Y", 0.1596, 0.6923, 0.7503], ["O", 0.7981, 0.2923, 0.6063], ["O", 0.6182, 0.3917, 0.7731], ["O", 0.7696, 0.1106, 0.3159], ["O", 0.6703, 0.4223, 0.6677], ["O", 0.5003, 0.9273, 0.6411], ["Y", 0.7512, 0.0886, 0.6565], ["Y", 0.5143, 0.2806, 0.3838], ["Y", 0.1479, 0.5415, 0.4701], ["O", 0.7757, 0.006, 0.5808], ["Ti", 0.5067, 0.1627, 0.5032], ["O", 0.3216, 0.3045, 0.6427], ["Ti", 0.7156, 0.3921, 0.5877], ["O", 0.008, 0.3275, 0.3518], ["O", 0.136, 0.2016, 0.393], ["O", 0.2056, 0.7506, 0.5034], ["O", 0.9948, 0.6172, 0.69], ["Y", 0.2471, 0.4218, 0.3541], ["O", 0.052, 0.2694, 0.6014], ["O", 0.6199, 0.6473, 0.6314], ["Ti", 0.8038, 0.4097, 0.4553], ["O", 0.864, 0.8087, 0.5386], ["Ti", 0.8607, 0.898, 0.7091], ["O", 0.6437, 0.8088, 0.479], ["O", 0.3947, 0.1042, 0.7526], ["O", 0.9628, 0.9605, 0.7637], ["O", 0.9982, 0.4272, 0.2494], ["Ti", 0.3369, 0.7578, 0.361], ["O", 0.6397, 0.1456, 0.715], ["O", 0.1607, 0.9913, 0.6177], ["Y", 0.9348, 0.6767, 0.3809], ["O", 0.8075, 0.4524, 0.5263], ["O", 0.9822, 0.1062, 0.5029], ["O", 0.0133, 0.5847, 0.8994], ["Y", 0.5542, 0.658, 0.4142], ["O", 0.5875, 0.1131, 0.394], ["Y", 0.9021, 0.2483, 0.537], ["O", 0.0087, 0.0608, 0.3124], ["Y", 0.4491, 0.2968, 0.7061], ["O", 0.6765, 0.1635, 0.5061], ["O", 0.1182, 0.7973, 0.8126], ["O", 0.4033, 0.91, 0.3153], ["O", 0.2563, 0.4224, 0.4913], ["Ti", 0.966, 0.6443, 0.8417], ["Ti", 0.2486, 0.907, 0.4598], ["Ti", 0.1448, 0.0668, 0.3538], ["O", 0.2543, 0.6141, 0.3115], ["O", 0.4269, 0.6846, 0.5766], ["Y", 0.894, 0.8977, 0.459], ["O", 0.2197, 0.7908, 0.4008], ["O", 0.101, 0.9125, 0.4892], ["O", 0.601, 0.329, 0.4613], ["Y", 0.8451, 0.3549, 0.3133], ["O", 0.9404, 0.322, 0.6941], ["O", 0.4491, 0.4446, 0.3819], ["O", 0.1845, 0.8861, 0.7092], ["Y", 0.807, 0.3895, 0.7288], ["Y", 0.6411, 0.997, 0.4508], ["Ti", 0.4524, 0.0131, 0.7064], ["O", 0.3505, 0.12, 0.4506], ["O", 0.5379, 0.8495, 0.3776], ["O", 0.2919, 0.3384, 0.2789], ["Y", 0.9849, 0.6921, 0.5345], ["O", 0.3683, 0.0466, 0.5526], ["Y", 0.4653, 0.7181, 0.6747], ["O", 0.3858, 0.8218, 0.7289], ["O", 0.69, 0.8868, 0.7027], ["H", 0.5252, 0.1953, 0.2814], ["H", 0.109, 0.7472, 0.1937], ["H", 0.3103, 0.2629, 0.2923], ["H", 0.2237, 0.2973, 0.2522], ["H", 0.2671, 0.1875, 0.8823], ["H", 0.9445, 0.5196, 0.9227], ["H", 0.5674, 0.3172, 0.7973], ["H", 0.1077, 0.4648, 0.8041]]}, "definitions": "The barrier for holes is the channel's valence edge less the insulator's, and that for electrons is the insulator's conduction edge less the channel's. By our own rule, the glass's valence edge passes over one filled level for every 20 anions, which in oxides usually puts it 0.2 to 0.7 eV under the highest, and with nitrogen can put it further. Its conduction edge passes over up to as many empty levels that are spread over fewer than ten atoms.", "run_times": ["r²SCAN and HSE06 on the channel in our DFT code, 2 runs (3 to 12 atoms): 8 to 30 s each on 16 vCPUs (AMD EPYC, Intel Xeon).", "melt, quench and vibrations of the glass with PET-MAD, 6 runs (100 atoms): 2,021 to 2,573 s each on 4 vCPUs (AMD EPYC).", "r²SCAN relaxation of the glass in our DFT code, 6 runs (100 atoms): 117 to 569 s each on 16 vCPUs (AMD EPYC, Intel Xeon).", "levels of the glass in our DFT code, once with HSE06 and twice with dielectric-dependent PBE0, 6 runs (100 atoms): 233 to 410 s each on 16 vCPUs (AMD EPYC, Intel Xeon).", "melt and quench of the film with PET-MAD, 16 runs (120 atoms): 960 to 2,424 s each on 4 vCPUs (AMD EPYC, Intel Xeon).", "relaxation of the sheet on the film with PET-MAD and D3, 16 runs (156 atoms): 257 to 1,316 s each on 4 vCPUs (AMD EPYC, Intel Xeon).", "r²SCAN+rVV10 relaxation of the stack in our DFT code, 15 runs (156 atoms): 80 to 132 s each on 16 vCPUs (AMD EPYC, Intel Xeon).", "r²SCAN+rVV10 relaxation of the stack in our DFT code, with no result as it stopped with an error, 2 runs: 105 to 126 s each on 16 vCPUs (AMD EPYC)."]}